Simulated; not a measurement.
{"formula": "HoHg", "space_group": "Pm-3m", "property": "surface energy and work function", "of": {"face": "(1 1 1)", "termination": "half a plane of Hg, with Ho at 1.06 Å beneath it as cut"}, "method": {"name": "r²SCAN on a slab", "program": "our DFT code", "known_error": "In our r²SCAN tests, work functions were 0.2 eV too low on average and up to 0.7 (37 faces of 16 crystals), and five elements' mean surface energies within 21% of measurement; compounds' are untested."}, "notes": ["The surface stress is rough: in our test on one face of a metal, it went from 0.8 to 1.9 N/m with the mesh and the thickness.", "The cut leaves half of one plane on each side, and a face that ends in a whole plane can have very different values.", "The cut breaks 25.7 Ho–Hg (3.18 Å) and 12.8 Ho–Ho (3.67 Å) bonds per nm², for the two new faces together.", "The slab is bare and stoichiometric. A learned potential (PET-OMat) chose its cut and starting positions, from which r²SCAN relaxed it. A reconstruction may have been missed, and no other thickness was tried.", "The values leave out spin–orbit coupling.", "The remaining notes are on the crystal's structure and ground state.", "Ho is calculated as trivalent, with its 4f electrons held in the core, so their moment and levels are left out. Its PAW file is pslibrary's, regenerated with an added f projector that was set by agreement with VASP.", "The ground state's values with spin–orbit coupling are our DFT code's without it, plus the changes that VASP finds in r²SCAN, since our DFT code can't add it with our PAW files that hold 4f electrons in the core."], "values": {"surface_energy_J_per_m2": 1.15, "work_function_eV": 3.48, "tensile_surface_stress_averaged_over_directions_N_per_m": 1.4, "outer_atoms_move_out_from_slab_middle_A": {"Hg": -0.25}}, "structure": {"cell": {"a": 3.671}, "sites": [["Ho", "1a", 0, 0, 0], ["Hg", "1b", 0.5, 0.5, 0.5]], "relaxed_in": "r²SCAN", "starting_structure": "a measured one from the Crystallography Open Database", "slab": {"atoms": 28, "thickness_A": 14.8, "surface_cell": {"a": 5.19, "b": 8.99, "gamma": 90.0}}}, "ground_state": {"method": "r²SCAN", "program": "our DFT code", "energy_above_hull_meV_per_atom": 0, "magnetic_order_without_4f_moments": "none"}, "notes_on_the_results": {"notes": ["Another cut of this face gives 1.17 J/m², as the mean of its two sides."]}, "run_times": {"this_property": ["The learned potential PET-OMat, first guess at the structure, which DFT may not use (2 atoms): 15 s on 4 vCPUs (Intel Xeon).", "The learned potential PET-OMat, screening and relaxations of candidate slabs, 3 runs (at most 112 atoms): from 13 s (1 face) to 24 s (7 faces) on 16 vCPUs (Intel Xeon), summing to 51 s.", "Our DFT code, r²SCAN relaxation in a fixed cell, 4 runs (cell with vacuum): from 11 s (14 atoms, 49 k-points, 4 steps) to 91 s (28 atoms, 35 k-points, 4 steps) on 16 vCPUs (Intel Xeon), summing to 2.6 min.", "Our DFT code, r²SCAN relaxation in a fixed cell (8 atoms, 100 k-points, cell with vacuum, 4 steps): 41 s on 4 vCPUs (Intel Xeon).", "Our DFT code, r²SCAN single point, 3 runs (cell with vacuum): from 15 s (12 atoms, 165 k-points) to 65 s (28 atoms, 77 k-points) on 16 vCPUs (Intel Xeon), summing to 1.7 min.", "Our DFT code, r²SCAN single point, 7 runs: from 11 s (2 atoms, 4,050 k-points) to 75 s (14 atoms, 121 k-points, cell with vacuum) on 4 vCPUs (Intel Xeon), summing to 5.2 min.", "Together these used 1.8 vCPU-hours.", "These runs were for 5 cuts of its faces together."]}}